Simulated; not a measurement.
{"formula": "Li6NBr3", "space_group": "Ibca", "property": "point defect", "of": {"defect": "interstitial N"}, "method": {"name": "r²SCAN supercell at one k-point, searched from several starting structures in PBEsol, corrected for its size, and set against HSE06's band edges", "program": "VASP 6.6.1, with our DFT code for the band edges and the permittivity, and pydefect 0.10.1 for the correction"}, "notes": ["Charges from +3 to −3 were calculated, in a supercell of 80 atoms whose images lie 11.4 Å apart. There, at one mean-value k-point, away from Γ, VASP relaxed 24 defect structures with PBEsol, and then, with r²SCAN, the best at each charge that the defect held. A relaxation stops, often at its first step in the second functional, once it is predicted to gain under 4 meV more in the first or 8 meV in the second, and that gain is counted. One that runs out of steps may have up to 50 meV left. The size correction (after Kumagai and Oba) uses a static permittivity of 8.0 to 8.2 by axis.", "Each charge's spin was chosen at a k-point that splits degenerate levels, and in PBEsol unless another came close there, so a higher one may be the true one. Only its likeliest places were calculated, so a lower one may have been missed. Only the nearest neighbours are listed, so longer bonds may be left out.", "The remaining notes are on the crystal's structure and ground state.", "The gap in r²SCAN is typically 20 to 30% too narrow, by our tests."], "caution": "Some of these results are doubtful; see the notes after them.", "structure": {"cell": {"a": 11.409, "b": 11.508, "c": 22.569}, "sites": [["Li", "16f", 0.0649, 0.1058, 0.0578], ["Li", "16f", 0.1066, 0.1114, 0.4646], ["Li", "16f", 0.1123, 0.0667, 0.9465], ["Li", "16f", 0.1358, 0.142, 0.2191], ["Li", "16f", 0.1462, 0.1792, 0.8067], ["Li", "16f", 0.1839, 0.1442, 0.6934], ["N", "8a", 0, 0, 0], ["N", "8b", 0.25, 0.25, 0.25], ["Br", "8c", 0.4713, 0, 0.25], ["Br", "8d", 0.25, 0.2306, 0], ["Br", "8e", 0, 0.25, 0.1368], ["Br", "8e", 0, 0.25, 0.3857], ["Br", "16f", 0.231, 0.0102, 0.127]], "relaxed_in": "r²SCAN", "starting_structure": "a calculated one from the Materials Project"}, "values": {"stable_charges": null, "transition_levels": null, "formation_energy_with_fermi_level_at_valence_band_top_eV": null, "formation_energy_with_fermi_level_in_mid_gap_eV": null}, "ground_state": {"method": "r²SCAN", "program": "our DFT code", "energy_above_hull_meV_per_atom": 8, "magnetic_order": "none"}, "notes_on_the_results": {"notes": ["The band edges are HSE06's, by our DFT code, 3.5 eV apart. Aligned by the mean electrostatic potential, HSE06's valence-band top lies 0.59 eV below r²SCAN's, and its conduction-band bottom 0.03 eV above r²SCAN's, whose gap is 2.86 eV with the supercell's settings. Unless it is said below, a deep level stays put while those edges move, so its depth changes by that edge's shift.", "The defect's levels aren't settled, since at a charge of +3 the whole cell rearranged. Started from the same rearrangement, the perfect supercell gains nothing that matters in PBEsol, so the rearrangement is the defect's own, and reaches too far for this cell.", "The study goes on without counting those runs of the defect, so none of the numbers below is settled. That leaves no calculated state at a charge of +3, though one there may be stable. It may lie far lower, so any formation energy below may be far too high, and any charge beyond those that were calculated is a guess. As the Fermi level rises through the gap, the defect's charge goes from +2 to +1, then 0, then −1. (+2/+1) lies 0.26 eV above the valence-band top and 3.23 eV below the conduction-band bottom. (+1/0) lies 2.14 eV above the valence-band top and 1.35 eV below the conduction-band bottom. (0/−1) lies 2.98 eV above the valence-band top and 0.50 eV below the conduction-band bottom.", "At a charge of −1, it has 1 N at 1.46 Å and 1 Li at 1.75 Å, and one N atom has moved 0.7 Å away from it. At a charge of 0, with one unpaired electron and 83% of the atoms' spin on two N, it has 1 N at 1.38 Å. At a charge of +1, with two unpaired electrons and 89% of the atoms' spin on two N, it has 1 N at 1.29 Å. At a charge of +2, with one unpaired electron and 89% of the atoms' spin on two N, it has 1 N at 1.19 Å, and 4 Li atoms have moved 0.8 Å away from it.", "Formation energy, not settled: 1.45 eV with the Fermi level in mid-gap (−0.55 eV at the valence-band top and 1.34 eV at the conduction-band bottom), under the conditions of growth that favour the defect most, with a chemical potential, counted from the element at 0 K, of −1.03 eV for N, in equilibrium with N₂ gas at 1000 K and 1 bar. Under the conditions that favour it least, it costs 0.95 eV more. Where the energy is below zero, the defect would form until it had moved the Fermi level. These energies put the crystal 8 meV per atom above its competing phases of other formulas, which is within the functional's error, so it is taken as level with them, which narrows the chemical potentials' range or fixes them.", "At a charge of 0 the defect can capture a hole from the valence-band top, which frees 2.14 eV. Its luminescence isn't settled, since its levels aren't, so these numbers are only for information. The atoms then move, by 2.6 amu^½ Å in mass-weighted distance, and give 1.07 eV to phonons, so the emission peaks at 1.06 eV. Of that relaxation, 0.29 eV is the correction for the cell's size, mostly for the ions' polarisation beyond it. The motion and its forces are only those within the cell. By the forces that set off that motion, the phonons' mean energy is 102 meV, and so the Huang–Rhys factor is 11. That makes the band 0.78 eV wide at half its height in the cold, and 0.79 eV at 300 K. The two states' parabolas cross 0.26 eV up, which is the classical barrier to capture without light. Any error in HSE06's gap passes into these energies.", "At a charge of +3 at least one starting structure didn't settle, or rearranged the whole cell, and is left out. That near the valence-band top, and at so high a charge, (+2/+1) may not lie in the gap at all, given the error of the correction for the cell's size.", "These further numbers aren't settled. A state at a charge of +3 isn't counted, since the whole cell rearranged. If it is counted, then by r²SCAN's own states, at +3, +2, +1, 0, −1, −2 and −3, (+3/+2) lies 0.22 eV above the valence-band top."], "on_the_method": {"known_error": "This sort of defect wasn't checked systematically, but donors' levels deeper than 0.1 eV were 0.4 eV from measured ones on average, and anion vacancies' 0.6 eV; formation energies were 0.5 eV off for Schottky and Frenkel pairs, nearly all in halides, and a like calculation of neutral oxygen vacancies was 0.8 eV off."}}, "run_times": {"this_property": ["Our DFT code, r²SCAN single point (80 atoms, 9 k-points): 12 s on 16 vCPUs (AMD EPYC).", "Our DFT code, HSE06 single point (80 atoms, 4 k-points): 5.3 min on 32 vCPUs (AMD EPYC).", "Our DFT code, r²SCAN single point with band energies (80 atoms, 16 k-points, bands at 4 k-points): 20 s on 16 vCPUs (AMD EPYC).", "Our DFT code, r²SCAN DFPT Γ-point phonons, permittivity and Born charges with their ground state (80 atoms, 16 k-points, further k-points of its own for the field's response): 9.6 min on 16 vCPUs (AMD EPYC).", "pydefect, finite-size charge corrections, 28 runs: 2 to 3 s each on 4 vCPUs (AMD EPYC), summing to 76 s.", "Its runs, timed or not, include those on the perfect crystal, and any on an element, but not those behind its hull of competing phases."]}}